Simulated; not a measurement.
{"formula": "CaCuV2O7", "space_group": "P2/c", "property": "effective masses", "method": {"name": "r²SCAN without spin–orbit coupling or phonons, as the bare bands' conductivity masses, averaged over each edge's carriers at 300 K", "program": "The DFT code and BoltzTraP2 26.3.1", "known_error": "We have no test on magnets or on bands as narrow as its electrons' and holes', whose masses depend strongly on the functional, and whose real carriers often hop as small polarons."}, "notes": ["A carrier's mass is the harmonic mean over directions.", "The distance to the next band is the least at one k-point, among the states within 0.1 eV of the edge.", "The moments are held in their order, which a real crystal may have lost at 300 K. Another order, even of nearly the same energy, can halve or double a heavy mass.", "Values are capped at 50 mₑ. A heavier mass is only rough, and the interpolation's noise can make it far too light.", "Coordinates of k are in the reciprocal axes of the conventional cell.", "The remaining notes are on the crystal's structure and ground state.", "r²SCAN can choose the wrong magnetic order, or give one to a crystal that really has none."], "caution": "Some of these results are doubtful; see the notes after them.", "values": {"electron_mass_mₑ": 16, "electron_masses_by_direction_mₑ": {"along c": 7.1, "along b": 28, "along a": "over 50"}, "electron_density_of_states_mass_mₑ": 6.8, "effective_density_of_conduction_states_at_300_K_per_cm3": 4.5e+20, "conduction_bottom_at": "zone-boundary point k = (0, 0, 0.5)", "distance_to_the_next_conduction_band_of_its_spin_eV": 0.05, "hole_mass_mₑ": 43, "hole_masses_by_direction_mₑ": {"at 22° from [101]": 19, "at 22° from a": "over 50", "along b": "over 50"}, "hole_density_of_states_mass_mₑ": 16, "effective_density_of_valence_states_at_300_K_per_cm3": 1.6e+21, "valence_top_at": "near k = (0.33, 0, −0.22)", "distance_to_the_next_valence_band_of_its_spin_eV": 0.0}, "structure": {"cell": {"a": 10.088, "b": 8.84, "c": 10.163, "beta": 91.43}, "sites": [["Ca", "2e", 0, 0.0657, 0.25], ["Ca", "4g", 0.3212, 0.445, 0.9326], ["Cu", "2e", 0, 0.4436, 0.25], ["Cu", "4g", 0.3063, 0.0648, 0.9097], ["V", "4g", 0.023, 0.2958, 0.5413], ["V", "4g", 0.3352, 0.203, 0.2117], ["V", "4g", 0.3362, 0.2527, 0.6171], ["O", "2f", 0.5, 0.1451, 0.25], ["O", "4g", 0.0071, 0.1244, 0.5988], ["O", "4g", 0.0193, 0.2867, 0.123], ["O", "4g", 0.0784, 0.4185, 0.8766], ["O", "4g", 0.1915, 0.3564, 0.5596], ["O", "4g", 0.2309, 0.0742, 0.2832], ["O", "4g", 0.3094, 0.3741, 0.2694], ["O", "4g", 0.3083, 0.2153, 0.0445], ["O", "4g", 0.3272, 0.2264, 0.7842], ["O", "4g", 0.3492, 0.0909, 0.5335], ["O", "4g", 0.4519, 0.3781, 0.5756]], "relaxed_in": "r²SCAN", "starting_structure": "a measured one from the Crystallography Open Database"}, "ground_state": {"method": "r²SCAN", "program": "dft", "energy_above_hull_meV_per_atom": 3, "magnetic_order": "antiferromagnetic", "kind_of_order_is_decided_in_this_method": false}, "notes_on_the_results": {"notes": ["Electrons, whose edge lies at the zone-boundary point k = (0, 0, 0.5): 7.09 mₑ along c, 27.8 along b and 69 along a, with a harmonic mean of 15.7. Their density-of-states mass, with all bands and valleys, is 6.84 mₑ. At the edge's own wavevector, the next band of its spin lies 0.12 eV higher. Among the states within 0.1 eV of the edge, that vertical distance falls to about 0.05 eV.", "Holes, whose edge lies at a point near k = (0.33, 0, −0.22): 18.9 mₑ at 22° from [101], 77 at 22° from a and 280 along b, with a harmonic mean of 43.2. Their density-of-states mass, with all bands and valleys, is 15.9 mₑ. At the edge's own wavevector, the next band of its spin lies 0.07 eV lower. Among the states within 0.1 eV of the edge, that vertical distance falls to zero.", "HSE06 puts the valence top at zone-boundary point k = (0.5, 0, 0), so the holes' masses may differ from these.", "The gap of these bands, 1.55 eV, is well under HSE06's, 3.62, but HSE06 can overstate the gaps of such compounds, so either may be the nearer.", "A check of the slopes at some points suggests that the interpolation makes the holes about 11% too heavy.", "The remaining notes are on the crystal's structure and ground state.", "The magnetic order is undecided, since the lowest states are too close to rank with confidence.", "The gap depends on the order: in r²SCAN and on the same k-points, another state, with a net moment of 0.3 μB per formula unit, has a gap that is 0.07 eV narrower.", "Without a U, the gap in r²SCAN of a compound with moments on an open d shell can be several times too narrow."]}, "run_times": {"this_property": ["r²SCAN single point with band energies, 10 runs (66 atoms, 48 k-points, spin-polarised): from 2.4 min (bands at 1 k-point) to 8.6 min (bands at 108 k-points) on 16 vCPUs (AMD EPYC), summing to 61 min.", "BoltzTraP2, band interpolation and Boltzmann transport (66 atoms, 26 bands, 120 irreducible k-points): 4 s on 4 vCPUs (Intel Xeon).", "Together these used 16 vCPU-hours."]}}